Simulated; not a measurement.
{"formula": "VMoRh2", "space_group": "P4/mmm", "property": "orbital make-up of the electronic states", "method": {"name": "r²SCAN, with Löwdin's projections of the states", "program": "our DFT code", "known_error": "In our tests on 61 crystals, our DFT code and VASP agreed within 0.05 eV on a centre and 1 point on a share nine times in ten, but another choice of orbitals often changes a share by 10 to 60% of itself, and typically moves a centre by 0.1 eV, or by 0.3 for an early metal's d and 0.7 for a metal's p."}, "notes": ["Our DFT code projects the states on free atoms' orbitals, made orthogonal by Löwdin's method, and our own script averages over energy, so counts and shares are approximate.", "A shell's centre is the mean energy of the middle 80% of its filled states, over all its element's atoms, and its marks are the means around their 10% and 90% points. Its count includes its share of the bonds, so a formally empty shell has one too.", "Energies are from the Fermi level, and states are counted down to −12 eV, or −17 for V 3d and Mo 4d. A shell may have gaps between its marks, so its centre is a mean and needn't be a level. Weight in a distant band can pull a mark far out, and the centre too.", "Densities of states are of both spins, and are converged to about 5%, except beside narrow peaks and in dips. Those at the Fermi level are averaged over about 0.1 eV, so beside a steep edge they take in its tail.", "The rest of the states lies in shells that aren't named, such as most elements' outer s, or in no orbital, as between the atoms. Most metals' empty p shells aren't projected on, so their neighbours' counts and shares take in part of that weight."], "values": {"filled_shells": {"V 3d": {"electrons_per_atom": 3.8, "centre_eV": -1.82, "lower_mark_eV": -4.6, "upper_mark_eV": -0.3}, "Mo 4d": {"electrons_per_atom": 5.2, "centre_eV": -2.71, "lower_mark_eV": -5.1, "upper_mark_eV": -0.5}, "Rh 4d": {"electrons_per_atom": 8.2, "centre_eV": -3.17, "lower_mark_eV": -5.0, "upper_mark_eV": -1.0}}, "states_at_the_fermi_level_per_eV_per_atom": 0.84, "mean_states_per_eV_per_atom_in_ranges_from_the_fermi_level": {"−1.5 to 0 eV": 1.2, "−0.3 to 0 eV": 0.98, "0 to 0.3 eV": 0.69, "0 to 1.5 eV": 0.94}, "shares_at_the_fermi_level_percent": {"V 3d": 35, "Mo 4d": 29, "Rh 4d": 25, "the rest": 11}, "states_at_the_fermi_level_per_eV_per_atom_of_its_element": {"V 3d": 1.17, "Mo 4d": 0.96, "Rh 4d": 0.42}}, "structure": {"cell": {"a": 3.834, "c": 3.796}, "sites": [["V", "1a", 0, 0, 0], ["Mo", "1c", 0.5, 0.5, 0], ["Rh", "2e", 0, 0.5, 0.5]], "relaxed_in": "r²SCAN", "starting_structure": "a calculated one from the Alexandria database"}, "ground_state": {"method": "r²SCAN", "program": "our DFT code", "energy_above_hull_meV_per_atom": 43, "magnetic_order": "none"}, "notes_on_the_results": {"notes": ["Within 1.5 eV of the Fermi level the density of states, per eV and atom and averaged over about 0.1 eV, is highest (1.51) at +1.10 eV. Within 1.5 eV of the Fermi level it is lowest (0.53) at +0.40 eV."]}, "run_times": {"this_property": ["Our DFT code, r²SCAN single point with density of states (4 atoms, 9×9×9 k-mesh, 17×17×17 k-mesh for the density of states): 26 s on 4 vCPUs (Intel Xeon)."]}}